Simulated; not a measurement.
{"formula": "Fe2Ni9Sn", "space_group": "P4/mmm", "property": "Bader charges", "method": {"name": "r²SCAN, with Bader's analysis of the density", "program": "our DFT code", "known_error": "In our tests on over 100 crystals, our DFT code's and VASP's mean charges of an element differed by 0.01 e in the median, and by about 0.3 e at most, in perchlorates, where our DFT code's match a calculation with all the electrons."}, "notes": ["Sites are numbered by element in the order of the structure's list, and are given only where an element's atoms differ by 0.05 e or more.", "A Bader charge is not an oxidation state: in a salt it's usually smaller, and in an alloy it also counts how the atoms share the space.", "Our own script averages the atoms' charges, and gives any maximum of the density on a bond between two like atoms of a non-metal or metalloid to those atoms.", "Electrons between the atoms, as in an electride, count as an atom's unless the density has a maximum there.", "The values leave out spin–orbit coupling.", "The remaining notes are on the crystal's structure and ground state.", "r²SCAN puts the magnetic metals Cr, Fe and Co too low in energy beside many of their compounds, so one that has been made can seem unstable, most of all where that element is among its competing phases.", "r²SCAN can give a metal moments that are too large, or that the real one lacks, and can choose the wrong order."], "caution": "The crystal's structure or ground state is in some doubt; see the notes after the results.", "values": {"mean_charges_e": {"Fe": 0.53, "Ni": -0.18, "Sn": 0.54}, "charges_of_unlike_sites_e": {"Ni1": -0.25, "Ni2": -0.18, "Ni3": -0.15, "Ni4": -0.17}, "mean_basin_volumes_Å3": {"Fe": 10.2, "Ni": 11.4, "Sn": 14.7}}, "structure": {"cell": {"a": 3.587, "c": 10.673}, "sites": [["Fe", "2g", 0, 0, 0.3394], ["Ni", "1c", 0.5, 0.5, 0], ["Ni", "2e", 0, 0.5, 0.5], ["Ni", "2h", 0.5, 0.5, 0.3389], ["Ni", "4i", 0, 0.5, 0.1811], ["Sn", "1a", 0, 0, 0]], "relaxed_in": "r²SCAN", "starting_structure": "a calculated one from the Alexandria database"}, "ground_state": {"method": "r²SCAN", "program": "our DFT code", "energy_above_hull_meV_per_atom": 18, "magnetic_order": "ferromagnetic", "kind_of_order_is_decided_in_this_method": false}, "notes_on_the_results": {"notes": ["The remaining notes are on the crystal's structure and ground state.", "The magnetic order is undecided, since the lowest states are too close to rank with confidence."]}, "run_times": {"this_property": ["Our DFT code, r²SCAN single point with Bader charges (12 atoms, 784 k-points, spin-polarised): 55 s on 16 vCPUs (AMD EPYC)."]}}